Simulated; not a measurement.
{"formula": "CaNiAs", "space_group": "P6_3/mmc", "property": "magnetocrystalline anisotropy and orbital moments", "method": {"name": "r²SCAN with spin–orbit coupling, in the projected form, by second variation, summed by tetrahedra", "program": "dft", "known_error": "On 20 ferromagnetic metals in our tests, given their measured structures and orders, it had the measured easy direction for 16 and the anisotropy constant within a factor of two for 10, but another order can reverse its sign. r²SCAN has no unique form for spins that can tilt. On 60 random magnets with small cells, in the DFT code but with smearing, older PAW data and coarser k-meshes, the spin–orbit part in its multicollinear form, which we trust less, differed from the projected form's by a median of 21%, and had the other sign for 6. In the projected form, second variation came within 10% of self-consistent runs for 56 of the 58 of those that had both."}, "notes": ["The anisotropy is for 0 K, and includes the dipolar energy. We haven't tested the orbital moments against measurements."], "caution": "Some of these results are doubtful; see the notes after them.", "structure": {"cell": {"a": 3.984, "c": 8.423}, "sites": [["Ca", "2a", 0, 0, 0], ["Ni", "2c", "1/3", "2/3", 0.25], ["As", "2d", "1/3", "2/3", 0.75]], "relaxed_in": "r²SCAN", "starting_structure": "a calculated one from the Alexandria database"}, "values": {"anisotropy_constant_MJ_per_m3": -0.16, "anisotropy_energy_meV_per_magnetic_atom": -0.056, "easy_plane_at_right_angles_to": "c", "direction_is_clear_of_the_k_point_error": false, "spin_magnetisation_T": 0.08, "orbital_moments_μB": {"spins along c": {"Ni": 0.025, "As": 0.0}, "spins along a": {"Ni": 0.027, "As": 0.003}}}, "ground_state": {"method": "r²SCAN", "program": "dft", "energy_above_hull_meV_per_atom": 0, "magnetic_order": "ferromagnetic", "kind_of_order_is_decided_in_this_method": false}, "notes_on_the_results": {"notes": ["Spin–orbit coupling is added to the collinear state by second variation. In r²SCAN the spin moments within atomic spheres are Ni 0.31, As 0.04 μB.", "The spins come out lying in the plane at right angles to c. Along c they cost 0.056 meV per magnetic atom more, so K = −0.156 MJ/m³, to within about 0.122 from the k-points and how they are summed. K is too near its error, so which direction is easier isn't settled.", "In meV per magnetic atom, the energy along a less that along c is made of −0.083 from spin–orbit coupling in second variation with smearing, +0.027 from removing the smearing and +0.000 from the dipolar fields between the atoms (without a sample's shape). Half the change in each element's spin–orbit energy is Ca +0.001, Ni −0.082, As +0.003. That splits what two elements cause together equally between them, and would add up to the first part if second order were exact.", "Orbital moments are means over a site's atoms, projected on orthogonalised (Löwdin) atomic orbitals, in second variation, and positive where parallel to the atom's spin.", "The anisotropy field 2|K|/M would be 4.8 T, but no field, magnetic hardness or energy product is given as a value, since K's sign isn't settled.", "The dipolar part is summed over the spin density of the run without spin–orbit coupling. It leaves out each atom's field on itself, taking an atom to be all the points that lie nearest to it. With touching spheres as the atoms, it would be −0.001 meV per magnetic atom, in place of +0.000.", "In its projected form, r²SCAN sees the spin density only along the direction that is being tested, so a tilt of the spins away from that direction has no exchange field.", "The moments in this calculation differ from the ground state's by up to 0.13 μB, so it may be in another electronic state, with another anisotropy.", "The finest k-mesh has 13,500 points. The directions' energies are summed on it by tetrahedra, which have no smearing but converge more slowly with the k-mesh. The density, the spin and orbital moments and the elements' shares have a Gaussian smearing of 0.1 eV. The PAW data and the cutoff, of 528 eV, are the defaults of the DFT code.", "The remaining notes are on the crystal's structure and ground state.", "The magnetic order is undecided, since the lowest states are too close to rank with confidence. DFT often gives a metal weak moments that the real one lacks, so this one's may not be real."]}, "run_times": {"this_property": ["r²SCAN single point (6 atoms, 500 k-points, spin-polarised): 31 s on 4 vCPUs (Intel Xeon).", "NumPy and SciPy, dipolar sum over the spin density: 6 s on 4 vCPUs (Intel Xeon).", "r²SCAN single point with force-theorem magnetic anisotropy, continued from the converged state, 2 runs (6 atoms, 500 k-points, spin-polarised): 4.1 min (4,000-point k-mesh for the non-self-consistent bands) and 7.7 min (13,500-point k-mesh for the non-self-consistent bands) on 4 vCPUs (Intel Xeon).", "Together these used 50 vCPU-minutes."]}}